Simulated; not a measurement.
{"formula": "La3CSe2", "space_group": "Fddd", "property": "Bader charges", "method": {"name": "r²SCAN+rVV10, with Bader's analysis of the density", "program": "our DFT code", "known_error": "In our tests on over 100 crystals, our DFT code's and VASP's mean charges of an element differed by 0.01 e in the median, and by about 0.3 e at most, in perchlorates, where our DFT code's match a calculation with all the electrons."}, "notes": ["A Bader charge is not an oxidation state: in a salt it's usually smaller, and in an alloy it also counts how the atoms share the space.", "Our own script averages the atoms' charges, and gives any maximum of the density on a bond between two like atoms of a non-metal or metalloid to those atoms.", "Electrons between the atoms, as in an electride, count as an atom's unless the density has a maximum there."], "values": {"mean_charges_e": {"La": 1.62, "C": -2.1, "Se": -1.39}, "mean_basin_volumes_Å3": {"La": 22.5, "C": 22.6, "Se": 32.1}}, "structure": {"origin_choice": 2, "cell": {"a": 8.446, "b": 11.831, "c": 24.707}, "sites": [["La", "16e", 0.3385, 0.125, 0.125], ["La", "32h", 0.1088, 0.3593, 0.2153], ["C", "16g", 0.125, 0.125, 0.0406], ["Se", "16g", 0.125, 0.125, 0.3784], ["Se", "16g", 0.125, 0.125, 0.5457]], "relaxed_in": "r²SCAN+rVV10", "starting_structure": "a calculated one from the Alexandria database"}, "ground_state": {"method": "r²SCAN+rVV10", "program": "our DFT code", "energy_above_hull_meV_per_atom": 5, "magnetic_order": "none"}, "run_times": {"this_property": ["Our DFT code, r²SCAN+rVV10 single point with Bader charges (24 atoms, 144 k-points): 59 s on 16 vCPUs (Intel Xeon)."]}}